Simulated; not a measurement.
{"formula": "Ba4P2O", "space_group": "Cmce", "property": "core-level binding energy in X-ray photoemission", "of": {"line": "P 2p3/2"}, "method": {"name": "HSE06 without the valence electrons' spin–orbit coupling, with a core electron taken out of one atom in a supercell of 56 atoms, and the valence electrons relaxed (ΔSCF)", "program": "dft", "known_error": "In our tests without moments, this calculation in HSE06 missed 25 measured lines of B to Ti by 0.45 eV on average, mostly on the low side."}, "notes": ["The hole leaves the supercell charged. The DFT code adds 0.22 eV for its periodic images, with the electrons' permittivity of 6.6 to 7.6 that it gives in r²SCAN.", "Counted from the valence band's top, an energy tells as much of that top as of the atom's charge, and a spectrum that is counted from the Fermi level would lie higher.", "The energies are the calculation's own, with no measured line to set their scale. In the supercell, the DFT code's search for a lower state of the electrons was off. Satellites, vibrations and surfaces are left out.", "The remaining notes are on the crystal's structure and ground state.", "The gap in r²SCAN+rVV10 is typically 20 to 30% too narrow, by our tests."], "values": {"binding_energy_from_the_valence_band_top_eV": 126.45, "counted_from": "the valence band's top"}, "structure": {"cell": {"a": 7.13, "b": 16.552, "c": 7.447}, "sites": [["Ba", "8e", 0.25, 0.0178, 0.25], ["Ba", "8f", 0, 0.1763, 0.9414], ["P", "8f", 0, 0.1351, 0.5214], ["O", "4a", 0, 0, 0]], "relaxed_in": "r²SCAN+rVV10", "starting_structure": "a calculated one from the Materials Project"}, "ground_state": {"method": "r²SCAN+rVV10", "program": "dft", "energy_above_hull_meV_per_atom": 0, "magnetic_order": "none"}, "notes_on_the_results": {"notes": ["The same calculation in plain r²SCAN gives 128.49 eV. Part of that difference is the core's own, and alike in all of the element's crystals."]}, "run_times": {"this_property": ["HSE06 single point (14 atoms, 3×3×3 k-mesh): 20 s on 16 vCPUs (AMD EPYC).", "r²SCAN DFPT permittivity and Born charges with their ground state (14 atoms, 48 k-points, 6×6×6 k-mesh for the density and further k-points of its own for the field's response): 75 s on 16 vCPUs (AMD EPYC).", "pydefect, image-charge correction: 1 s on 4 vCPUs (Intel Xeon).", "HSE06 ΔSCF core-level binding energy from a ground state and a spin-polarised core-hole run (56 atoms, 4 k-points): 20 min on 32 vCPUs (Intel Xeon).", "r²SCAN+rVV10 single point (14 atoms, 16 k-points): 14 s on 4 vCPUs (AMD EPYC).", "r²SCAN single point (14 atoms, 16 k-points): 16 s on 4 vCPUs (AMD EPYC).", "r²SCAN ΔSCF core-level binding energy from a ground state and a spin-polarised core-hole run (56 atoms, 4 k-points): 55 s on 16 vCPUs (AMD EPYC).", "Together these used 11 vCPU-hours."]}}